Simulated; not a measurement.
{"formula": "BaCu9Si4", "space_group": "I4/mcm", "property": "optical response and colour of a metal", "method": {"name": "r²SCAN", "program": "dft", "known_error": "In our tests on 21 metals, its reflectance near 633 nm missed the measured one by 4 percentage points in the median, but by 19 to 28 in copper, TiN and AuAl₂, and in an earlier test by 38 in VN."}, "notes": ["The spectrum is that of independent particles, without local fields or spin–orbit coupling. The free electrons' damping isn't calculated, but taken as 0.1 eV. The transitions between bands are smeared by 0.1 eV, and their lifetimes, which would smooth peaks and dips, are left out.", "A reflectance is a flat surface's at normal incidence, and the colour is that of its mirror reflection in daylight. They and ε are means over polarisations. The film is free-standing and has that mean ε, and the sunlight is AM1.5G. The sphere is far smaller than the wavelength, and a value for a range is a mean over photon energy.", "r²SCAN puts the filled d bands of Cu too high, so any transitions from them begin too low, in a true metal by some tenths of an eV.", "The lowest plasmon is taken as the first energy at which ε₁ rises through zero with an ε₂ under 2, or under 5 if that zero is sharp. The strongest peak of energy loss can lie far higher. Over 8 eV ε₁ often grazes zero, so the plasmon can be many eV wide, and another zero could have counted. Its energy hasn't been tested against measurement."], "structure": {"cell": {"a": 8.157, "c": 11.643}, "sites": [["Ba", "4a", 0, 0, 0.25], ["Cu", "4d", 0, 0.5, 0], ["Cu", "16k", 0.0641, 0.2056, 0], ["Cu", "16l", 0.1215, 0.6215, 0.3184], ["Si", "16l", 0.1754, 0.6754, 0.1146]], "relaxed_in": "r²SCAN", "starting_structure": "a measured one from the Crystallography Open Database"}, "values": {"unscreened_plasma_energy_of_free_electrons_eV": 3.15, "least_unscreened_plasma_energy_over_polarisations_eV": 2.35, "polarisation_of_plasmon_and_onset": "across c", "lowest_plasmon_eV": 15.87, "interband_onset_eV": null, "reflectance_percent": {"450 nm": 54, "550 nm": 58, "633 nm": 55, "650 nm": 55}, "permittivity_at_633_nm": {"ε1": 4.1, "ε2": 25}, "interband_ε2": {"0.5 eV": 41, "0.75 eV": 47, "1 eV": 47, "1.25 eV": 34, "1.5 eV": 27, "2 eV": 25, "3 eV": 14, "5 eV": 6.6}, "colour_CIELAB": {"L*": 80, "a*": -3, "b*": 3, "C*": 4}, "sunlight_absorbed_by_an_opaque_piece_percent": 42, "daylight_through_a_10_nm_film_percent": 18, "width_of_hyperbolic_range_eV": 0.0, "absorption_of_a_small_sphere_in_water_um2_per_um3": {"400 to 700 nm": 14, "700 to 1350 nm": 4.5}, "mean_interband_ε2_from_800_to_2500_nm": 40}, "ground_state": {"method": "r²SCAN", "program": "dft", "energy_above_hull_meV_per_atom": 0, "magnetic_order": "none"}, "notes_on_the_results": {"notes": ["The free electrons' plasma energy is 3.15 eV (3.5 across c and 2.4 along c). The plasmon is given for light polarised across c, where the crystal conducts best. That polarisation's ε₁ first rises through zero at 0.50 eV, but with an ε₂ of 46 that is too damped to count as a plasmon. The lowest zero that is sharp, or has little loss, is the plasmon at 15.87 eV.", "Up to 8 eV, the mean ε₂ of the transitions between bands has a local peak of 49 at 0.9 eV. For light polarised across c, the ε₂ of the transitions between bands is already over 1 at 0.3 eV, the lowest energy that is looked at, so no onset is given. A clear window, in which it stays under 1 just above the plasmon, is looked for only where the plasmon lies under 5 eV.", "At 633 nm, depending on the polarisation, it reflects 54% across c and 57% along c, a contrast of 2 points by the unrounded values.", "The absorption of a small sphere of it in water has no strong, clear peak between 0.5 and 5 eV, but rises to 74 μm² per μm³ by 5 eV. The sphere's plasmon needs ε₁ near −3.5 and a small ε₂.", "From 1.28 eV to 1.67 eV, ε₁ is negative for one polarisation and positive for another, and that is the widest of several such stretches. But to count as hyperbolic it has to be larger in size than ε₂ in both, and no such range is 0.05 eV wide. Within that stretch it comes nearest at 1.48 eV, where ε is −4.0 + 29i across c and 6.7 + 27i along c."]}, "run_times": {"this_property": ["r²SCAN single point with independent-particle optics (28 atoms, 200 k-points, 130 empty bands): 57 min on 16 vCPUs (AMD EPYC)."]}}